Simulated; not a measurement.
{"formula": "CsCaPuBr6", "space_group": "P-31c", "property": "relaxed structure and formation energy", "method": {"name": "r²SCAN+U (U = 1 eV on Pu)", "program": "dft", "known_error": "On 18 oxides and halides of Np and Pu in our tests, each left out of the fit of its elements' energies, it missed measured formation enthalpies by 0.04 eV per atom on average, but, partly against estimated enthalpies, it put some halides 0.05 to 0.27 too low."}, "notes": ["A learned potential took the relaxation's first steps, and DFT finished it. No distortion of lower symmetry was looked for, except any that an order of spins or orbitals brings, so the crystal may be unstable against one.", "The values with spin–orbit coupling rest on a further run, with no atom moved and the spins started along c. All the others leave it out.", "The hull is built from a list of measured and predicted phases of these elements, in the same method. Most of those were relaxed by a learned potential and then loosely by DFT, which in a few left the potential's cell as it was.", "The energies of the metals with a U, and of O₂, F₂ and Cl₂, each have a shift that is fitted to measured formation enthalpies.", "The density takes Pu's mass number as 244.", "The formation energy is relative to bcc Cs, fcc Ca, Pu's fitted energy and solid Br₂.", "Our list of phases has no other structure of this formula, so none was compared.", "The moments on plutonium are the spins alone, without the orbital moment, which opposes the spin and is usually as large or larger. The real moments on plutonium, and their order, may be quite different, or they may vanish. With five 5f electrons plutonium's real moment is about 1 μB at most, and with six it is zero, so a larger spin here doesn't mean a larger real moment.", "Plutonium has no stable isotope, so this crystal is radioactive.", "The formation energy isn't corrected for spin–orbit coupling.", "In our tests on NpO₂ and PuO₂, the gap in r²SCAN+U was 0.9 to 1.4 eV too narrow (against the measured gaps in McCleskey et al., J. Appl. Phys. 113, 013515, 2013).", "With spin–orbit coupling a gap in r²SCAN+U is usually too narrow, so it needn't be nearer the real one than the gap without.", "r²SCAN+U can choose the wrong magnetic order, or give one to a crystal that really has none."], "caution": "Some of these results are doubtful; see the notes after them.", "structure": {"cell": {"a": 7.546, "c": 15.892}, "sites": [["Cs", "2b", 0, 0, 0], ["Ca", "2c", "1/3", "2/3", 0.25], ["Pu", "2d", "2/3", "1/3", 0.25], ["Br", "12i", 0.0007, 0.374, 0.646]], "relaxed_in": "r²SCAN+U (U = 1 eV on Pu)", "before_relaxation": {"source": "a calculated one from the Alexandria database", "space_group": "P-31c", "cell": {"a": 7.625, "c": 15.852}, "sites": [["Cs", "2b", 0, 0, 0], ["Ca", "2c", "1/3", "2/3", 0.25], ["Pu", "2d", "2/3", "1/3", 0.25], ["Br", "12i", 0.0027, 0.3782, 0.646]]}}, "values": {"formation_energy_eV_per_atom": -2.132, "energy_above_hull_meV_per_atom": 19, "band_gap_eV": 2.0, "gap_is_direct": true, "least_direct_gap_eV": 2.0, "density_g_per_cm3": 3.8, "volume_Å3_per_atom": 43.54, "magnetic_order": "ferromagnetic", "kind_of_order_is_decided_in_this_method": false, "net_moment_μB_per_formula_unit": 5.0, "band_gap_with_spin_orbit_eV": 1.84, "dimensions_of_bonding": 3, "is_polar": false, "nearest_neighbours_Å": {"Pu–Br": 2.89, "Ca–Br": 2.9, "Cs–Br": 3.65}, "neighbours": {"Cs": "6 Br at 3.65 Å [CsBr₆ octahedron, angles 84 to 96°]", "Ca": "6 Br at 2.90 Å [CaBr₆ octahedron, angles 82 to 97°]", "Pu": "6 Br at 2.89 Å [PuBr₆ octahedron, angles 83 to 97°]", "Br": "1 Pu at 2.89 Å, 1 Ca at 2.90 Å and 1 Cs at 3.65 Å"}, "lowest_mixture_of_other_formulas": [{"formula": "CsPu2Br7", "space_group": "Pnma", "share_of_atoms": 0.556, "formation_energy_eV_per_atom": -2.049, "structure_is_by_analogy": true}, {"formula": "CsCaBr3", "space_group": "I4/mcm", "share_of_atoms": 0.278, "formation_energy_eV_per_atom": -2.256, "structure_is_by_analogy": true}, {"formula": "CaBr2", "space_group": "R-3m", "share_of_atoms": 0.167, "formation_energy_eV_per_atom": -2.313, "structure_is_from": "Alexandria"}], "energy_above_that_mixture_meV_per_atom": 19}, "notes_on_the_results": {"notes": ["Through its 6 Br, Ca shares edges with 3 Pu. Through its 6 Br, Pu shares edges with 3 Ca. That count leaves out Cs.", "The CaBr₂ in the mixture lies 8 meV per atom below a measured form, which is in space group Pnnm (COD 4031227).", "The magnetic order is undecided, since the lowest states are too close to rank with confidence. The spins lie 7.5 Å or more apart and hardly couple, so they would be paramagnetic at all but the lowest temperatures.", "An order of the f orbitals shifts atoms by up to 0.03 Å, which is averaged out in the structure that is given.", "Occupations of the f shells' natural orbitals, out of 1 for each spin, with U = 1 eV on Pu: Pu, majority 1.00 × 2, 0.99 × 3, 0.07 × 2 and minority 0.04 × 2, 0.03, 0.01 × 3, 0.00. These 5f orbitals are found without spin–orbit coupling, which would mix them, so the real states are combinations of them.", "The electrons with a U may settle in several states, and this is the lowest that a search found in this cell. The orbitals with a U have less symmetry than the starting structure, and the atoms were free to follow.", "The band gap is direct, at M. Both edges of the gap belong to the majority spin."]}, "run_times": {"relaxation_and_ground_state": ["The learned potential PET-OMat, first guess at the structure, which DFT may not use (18 atoms): 7 s on 4 vCPUs (AMD EPYC).", "r²SCAN+U single point, 11 runs (18 atoms, spin-polarised): from 60 s (8 k-points, light settings) to 17 min (18 k-points) on 4 vCPUs (Intel Xeon), summing to 61 min.", "r²SCAN+U single point, 11 runs (spin-polarised): from 19 s (36 atoms, 6 k-points, light settings) to 64 s (18 atoms, 18 k-points) on 16 vCPUs, summing to 6.8 min.", "r²SCAN+U search for the lowest filling of the orbitals, 3 runs (18 atoms, 4 k-points, spin-polarised, light settings): 64 s to 10 min each on 4 vCPUs (Intel Xeon), summing to 18 min.", "r²SCAN+U relaxation, 5 runs (18 atoms, spin-polarised): from 88 s (18 k-points, 2 steps) to 9.1 min (18 k-points, 11 steps) on 16 vCPUs, summing to 26 min.", "r²SCAN+U single point with band energies, 3 runs (18 atoms, spin-polarised): from 39 s (8 k-points, bands at 17 k-points) to 2.8 min (60 k-points, bands at 56 k-points) on 16 vCPUs (Intel Xeon), summing to 5.8 min.", "r²SCAN+U+SOC single point with band energies (18 atoms, 8 k-points, bands at 17 k-points): 7.7 min on 16 vCPUs (Intel Xeon).", "r²SCAN+U+SOC single point with band energies (18 atoms, 8 k-points, with a search for the band edges over many further k-points): 28 min on 32 vCPUs (Intel Xeon).", "Together these used 32 vCPU-hours."]}}